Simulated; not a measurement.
{"formula": "K2CuBr4", "space_group": "P4/mmm", "property": "effective masses", "method": {"name": "r²SCAN+rVV10 without spin–orbit coupling or phonons, as the bare bands' conductivity masses, averaged over each edge's carriers at 300 K", "program": "The DFT code and BoltzTraP2 26.3.1"}, "notes": ["A carrier's mass is the harmonic mean over directions.", "The distance to the next band is the least at one k-point, among the states within 0.1 eV of the edge.", "The moments are held in their order, which a real crystal may have lost at 300 K. Another order, even of nearly the same energy, can halve or double a heavy mass.", "Values are capped at 50 mₑ. A heavier mass is only rough, and the interpolation's noise can make it far too light.", "The remaining notes are on the crystal's structure and ground state.", "A non-collinear magnetic order, of which none was calculated, may be lower.", "Without a U, the gap in r²SCAN+rVV10 of a compound with moments on an open d shell can be several times too narrow.", "r²SCAN+rVV10 can choose the wrong magnetic order, or give one to a crystal that really has none."], "caution": "Some of these results are doubtful; see the notes after them.", "structure": {"cell": {"a": 7.399, "c": 4.19}, "sites": [["K", "2e", 0, 0.5, 0.5], ["Cu", "1a", 0, 0, 0], ["Br", "4j", 0.2316, 0.2316, 0]], "relaxed_in": "r²SCAN+rVV10", "starting_structure": "a calculated one, made by putting other elements into a structure from the Materials Project or the Crystallography Open Database and relaxing it with the learned potential PET-OMat"}, "values": {"electron_mass_mₑ": 7.9, "electron_masses_by_direction_mₑ": {"in the ab plane": 5.3, "along c": "over 50"}, "electron_density_of_states_mass_mₑ": 13, "effective_density_of_conduction_states_at_300_K_per_cm3": 1.2e+21, "distance_to_the_next_conduction_band_of_its_spin_eV": 2.48, "hole_mass_mₑ": 2.4, "hole_masses_by_direction_mₑ": {"in the ab plane": 1.6, "along c": "over 50"}, "hole_density_of_states_mass_mₑ": 5.9, "effective_density_of_valence_states_at_300_K_per_cm3": 3.6e+20, "distance_to_the_next_valence_band_of_its_spin_eV": 0.58}, "ground_state": {"method": "r²SCAN+rVV10", "program": "dft", "energy_above_hull_meV_per_atom": 20, "magnetic_order": "antiferromagnetic"}, "notes_on_the_results": {"notes": ["Electrons: 5.30 mₑ in the ab plane and 1200 along c, with a harmonic mean of 7.93. Their density-of-states mass, with all bands and valleys, is 13.4 mₑ. At the edge's own wavevector, the next band of its spin lies 3.66 eV higher. Among the states within 0.1 eV of the edge, that vertical distance falls to about 2.48 eV.", "Holes: 1.60 mₑ in the ab plane and 760 along c, with a harmonic mean of 2.40. Their density-of-states mass, with all bands and valleys, is 5.95 mₑ. At the edge's own wavevector, the next band of its spin lies 0.89 eV lower. Among the states within 0.1 eV of the edge, that vertical distance falls to about 0.58 eV.", "The gap of these bands, 0.93 eV, is well under HSE06's, 2.18, but HSE06 can overstate the gaps of such compounds, so either may be the nearer.", "The magnetic cell is twice as large as the crystal's primitive cell. That folds the bands, so the next band can be the same one, brought from another wavevector.", "The remaining notes are on the crystal's structure and ground state.", "Learned potentials relaxed some other structures of this formula and put them higher, and DFT didn't calculate them, so one may still be lower."], "on_the_method": {"known_error": "We have no test on magnets or on bands as narrow as its electrons', whose masses depend strongly on the functional, and whose real carriers often hop as small polarons."}}, "run_times": {"this_property": ["r²SCAN+rVV10 single point with band energies, 5 runs (14 atoms, 96 k-points, spin-polarised): from 17 s (bands at 18 k-points) to 80 s (bands at 320 k-points) on 16 vCPUs (Intel Xeon), summing to 3.6 min.", "BoltzTraP2, band interpolation and Boltzmann transport (14 atoms, 6 bands, 211 irreducible k-points): 4 s on 4 vCPUs (AMD EPYC).", "Together these used 57 vCPU-minutes."]}}